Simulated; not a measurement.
{"material": "amorphous Si₅₄Mg₄₆ oxynitride with 38% N", "nominal_atomic_percent": {"Mg": 20.05, "N": 21.44, "O": 34.97, "Si": 23.54}, "how_its_cells_were_made": "The learned potential PET-MAD-S 1.6 cooled 6 melts of about 101 atoms (starting temperature 3700 to 3900 K) at 81 to 85 K/ps, with its pressure corrected to DFT's, to 45% of their starting temperature, and then to 300 K in a few ps. VASP, in r²SCAN+rVV10 without spin, then relaxed each glass's atoms and volume at 0 K. Springs kept the hot anions from pairing. So fast a quench leaves more disorder than a real glass has, and the composition may really crystallise or unmix.", "cell": "Number 4 of 6. One cell's values scatter about the glass's.", "atoms_in_the_cell": {"Mg": 20, "N": 22, "O": 35, "Si": 24}, "structure": {"method": "A learned potential's quench, last relaxed in r²SCAN+rVV10 by our DFT code.", "cubic_cell_side_angstrom": 10.402, "positions_angstrom": {"Mg": [[0.58, 8.14, 6.72], [7.26, 5.31, 7.63], [9.38, 4.52, 1.72], [1.39, 9.51, 1.14], [6.15, 6.05, 2.22], [2.09, 7.77, 4.29], [4.02, 0.87, 2.13], [2.57, 4.81, 9.1], [9.32, 2.12, 3.77], [9.12, 5.48, 5.2], [4.88, 7.6, 4.29], [4.26, 2.11, 7.26], [9.95, 5.53, 8.53], [10.14, 10.33, 9.11], [1.78, 0.27, 5.07], [6.45, 1.69, 5.4], [0.9, 2.74, 6.81], [5.9, 9.81, 10.23], [7.93, 8.36, 7.8], [4.26, 6.71, 6.98]], "N": [[6.65, 9.98, 8.28], [8.07, 1.41, 6.68], [10.08, 0.3, 4.79], [8.89, 3.83, 8.02], [5.03, 0.42, 6.1], [6.0, 2.38, 8.41], [3.53, 6.77, 8.99], [1.61, 9.06, 9.35], [3.77, 3.24, 9.66], [5.69, 5.19, 8.88], [7.99, 6.43, 1.3], [5.33, 9.81, 3.3], [10.16, 0.46, 0.97], [7.03, 7.24, 3.78], [7.33, 4.13, 5.74], [4.88, 3.03, 5.39], [0.5, 2.95, 2.66], [4.56, 6.07, 1.03], [7.23, 10.3, 1.33], [10.18, 3.29, 0.1], [5.75, 8.08, 6.34], [9.27, 8.71, 2.56]], "O": [[0.22, 8.07, 4.81], [4.08, 9.22, 8.08], [9.79, 3.19, 5.52], [2.42, 6.82, 6.12], [2.09, 1.56, 0.78], [1.75, 9.77, 6.81], [5.7, 1.85, 2.45], [2.4, 2.11, 5.83], [0.07, 6.04, 6.65], [3.42, 9.0, 4.92], [7.89, 9.27, 5.5], [0.24, 1.73, 8.32], [8.75, 8.76, 10.28], [3.41, 6.89, 3.27], [4.3, 0.55, 0.25], [6.23, 3.61, 0.6], [5.99, 4.35, 3.24], [8.35, 6.68, 8.9], [2.28, 7.6, 0.97], [9.52, 9.49, 7.36], [1.06, 6.24, 9.44], [9.43, 5.91, 3.33], [7.56, 1.04, 3.92], [2.88, 1.04, 8.52], [1.35, 4.88, 4.61], [5.06, 5.75, 5.35], [8.04, 6.81, 6.34], [1.92, 5.21, 1.96], [1.95, 4.38, 7.24], [8.41, 1.38, 9.34], [1.42, 9.54, 3.13], [3.43, 1.02, 3.98], [6.2, 7.69, 9.99], [3.09, 3.43, 3.39], [8.12, 3.18, 2.41]], "Si": [[6.55, 3.22, 2.13], [0.46, 2.09, 1.14], [5.81, 4.39, 4.97], [6.61, 0.39, 2.79], [7.17, 7.8, 5.39], [9.52, 2.64, 9.11], [8.48, 7.14, 2.8], [4.97, 6.41, 9.84], [5.42, 9.54, 7.16], [2.12, 7.45, 9.69], [10.32, 9.3, 3.79], [2.58, 9.84, 8.17], [3.47, 2.55, 4.68], [8.48, 3.13, 6.5], [3.29, 1.68, 10.01], [1.62, 4.11, 3.14], [8.95, 10.39, 6.04], [1.52, 5.49, 6.14], [7.18, 1.21, 8.25], [3.11, 6.37, 1.79], [8.81, 9.81, 1.25], [7.84, 7.32, 10.31], [4.43, 10.19, 4.65], [5.47, 3.59, 9.5]]}}, "density": {"method": "The volume that VASP's r²SCAN+rVV10 gave after the learned potential's quench.", "known_error": "It was 4% from the measured density (root mean square) in 45 oxide glasses and dense films.", "g_per_cm3": 2.99}, "thermal_conductivity": {"method": "Calculated by the harmonic theory of Allen and Feldman, in r²SCAN+rVV10 without spin, by our plane-wave PAW DFT code. That relaxed the cell's atoms again at its volume, to 0.003 eV/Å, and found its force constants by perturbation theory, at 500 eV and Γ. They were interpolated to 4×4×4 wavevectors, with the long-ranged forces of the Born charges. A mode's diffusivity sums its couplings to the others by the heat flux, and we gave that sum's delta function a Gaussian's standard deviation of 1.5 meV, which is four spacings of the lower half of the modes. The modes have Bose–Einstein statistics, and the structure is frozen at every temperature. Anharmonicity, the long free paths of sound waves, any electrons' heat and a film's interfaces are left out.", "known_error": "It usually reads low, and it failed its check on films. For about 55 bulk oxide glasses at room temperature, it gave a median 0.8 of the measured value, and 0.65 to 1.1 for eight in ten. About a quarter of those were measured as diffusivities, which we multiplied by our own heat capacities. For 19 oxide and nitride films the median was 0.8 too, but that range was 0.5 to 1.6, and it predicted the changes between one laboratory's films no better than assuming none. In–Zn and In–Ga–Zn oxides read 0.45 to 0.75, and no oxide of Hf or Zr could be checked. Other temperatures are nearly unchecked, and the cold values can be much lower still, as Si₃N₄'s was at 100 K.", "cautions": ["Some of these results are doubtful; see the notes after them."], "at_300_k_w_per_m_k": 1.28, "along_x_y_and_z_at_300_k_w_per_m_k": [1.27, 1.22, 1.36], "by_temperature_w_per_m_k": {"100 K": 0.547, "150 K": 0.834, "200 K": 1.04, "250 K": 1.18, "300 K": 1.28, "400 K": 1.42, "500 K": 1.5, "600 K": 1.55}, "notes_on_the_results": {"cautions": ["In this cell, halving or doubling the Gaussian changes the value at 100 K by 10%."]}}, "dielectric_response": {"method": "Perturbation theory in r²SCAN+rVV10 by our DFT code, on a shifted 2×2×2 mesh, with the ions' part from the harmonic modes at Γ. One soft mode can dominate that part in a cell.", "known_error": "These weren't themselves checked against measurements. In 356 oxide cells both constants were a median 2% above those of a method in VASP, whose static constant erred by about 25% against measured oxides. That one was 1.6 to 1.8 times too high for five of nine films with much La or Zr, and only 0.4 to 0.6 of the four highest measured constants, those of Nb₂O₅, SrTa₂O₆, LaLuO₃ and a bismuth borate.", "electronic_dielectric_constant": 3.21, "static_dielectric_constant": 9.44, "mean_born_charges_e": {"Mg": 2.09, "N": -2.24, "O": -1.91, "Si": 3.1}}, "run_times": ["r²SCAN+rVV10 relaxation, perturbation theory with a field and Allen–Feldman sums in our DFT code (101 atoms): 402 s on 16 vCPUs (AMD EPYC)."]}